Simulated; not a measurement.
{"formula": "CuRh2S4", "space_group": "Fd-3m", "property": "relaxed structure and ground state", "method": {"name": "revPBE", "program": "dft", "in_general": "The crystal is relaxed with density functional theory in a plane-wave PAW code, using revPBE, a GGA functional, with spin. DFT starts from a learned potential's guess (PET-MAD or PET-OMat) where that lies near the starting structure, and from the starting structure too where the guess goes far. A few collinear magnetic orders are tried wherever a moment survives, and the relaxation keeps the starting symmetry unless such an order lowers it. All this is at 0 K, for perfectly ordered crystals, without zero-point energy, spin–orbit coupling, a Hubbard U or long-range dispersion forces."}, "structure": {"origin_choice": 2, "cell": {"a": 9.932}, "sites": [["Cu", "8a", 0.125, 0.125, 0.125], ["Rh", "16d", 0.5, 0.5, 0.5], ["S", "32e", 0.26, 0.26, 0.26]], "relaxed_in": "revPBE", "starting_structure": "a measured one from the Crystallography Open Database", "before_relaxation": {"space_group": "Fd-3m", "origin_choice": 2, "cell": {"a": 9.791}, "sites": [["Cu", "8a", 0.125, 0.125, 0.125], ["Rh", "16d", 0.5, 0.5, 0.5], ["S", "32e", 0.259, 0.259, 0.259]]}}, "values": {"volume_Å3_per_atom": 17.49, "density_g_per_cm3": 5.39, "formation_energy_eV_per_atom": -0.38, "band_gap_eV": 0.0, "magnetic_order": "none"}, "measured": ["Measured at an unlisted temperature: a = 9.791 Å (Riedel et al., Journal of Solid State Chemistry, 1981; COD 9012150). The relaxed volume is 4.4% larger. In the measured cell, the relaxed fractional coordinates put every atom within 0.02 Å of its measured place."], "notes_on_the_results": {"notes": ["Relaxed CuRh₂S₄: space group Fd-3m, 14 atoms in the primitive cell, 17.49 Å³ per atom, 5.39 g/cm³", "Neighbours: Cu has 4 S at 2.32 Å [CuS₄ tetrahedron]. Rh has 6 S at 2.39 Å [RhS₆ octahedron, angles 85 to 95°]. S has 1 Cu at 2.32 Å and 3 Rh at 2.39 Å. The shortest Rh–Rh distance is 3.51 Å.", "Formation energy: −0.380 eV per atom, from fcc Cu (space group Fm-3m), fcc Rh (space group Fm-3m) and orthorhombic S₈ (space group Fddd).", "Magnetism: no moments. No lower state came from starting with parallel or opposed spins.", "Band gap (revPBE): none, so it is a metal. The density of states at the Fermi level, averaged over about 0.1 eV, is 0.78 per eV per atom."]}, "run_times": {"this_calculation": ["revPBE single point, 13 runs: from 6 s (14 atoms, 5×5×5 k-mesh, light settings) to 52 s (28 atoms, 64 k-points, spin-polarised, light settings) on 4 vCPUs (AMD EPYC), summing to 3.8 min.", "revPBE relaxation (14 atoms, 6×6×6 k-mesh, 5 steps): 13 s on 4 vCPUs (AMD EPYC).", "revPBE single point with band energies (14 atoms, 6×6×6 k-mesh, bands at 45 k-points): 11 s on 4 vCPUs (AMD EPYC).", "Together these used 17 vCPU-minutes."]}}